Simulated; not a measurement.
{"formula": "K2V3O8", "space_group": "P4bm", "property": "surface energy and band edges", "of": {"face": "(3 0 1)", "terminations": ["O, with O at 1.29 Å, VO (out of VO2) at 1.68 Å, 2 O (out of VO2) at 2.42 Å, O at 2.58 Å, V at 2.66 Å, 2 K at 2.76 Å, VO2 at 3.00 Å, half a plane of O at 3.44 Å and VO2 at 3.71 Å beneath it as cut", "half a plane of O, with O at 0.28 Å, V (out of VO2) at 1.05 Å, 2 O at 1.31 Å, O at 1.57 Å, O (out of VO2) at 1.71 Å, 2 K at 2.00 Å, V at 2.11 Å, VO2 at 2.35 Å, 2 O at 2.60 Å, O at 2.86 Å, VO2 at 3.06 Å, 2 K at 3.29 Å, V at 3.40 Å and VO2 at 3.64 Å beneath it as cut"]}, "method": {"name": "r²SCAN+U (U = 1 eV on V) on a slab", "program": "dft"}, "notes": ["The cut isn't flat, but goes round some atoms.", "The cut breaks 17.4 K–O (2.77 to 3.52 Å) and 3.7 V–O (1.95 Å) bonds per nm², for the two new faces together.", "The slab's two sides differ, so its energy and stress are their means, and any pair of numbers is in the order of the terminations.", "With a U, the d or f electrons at a face may have several states, and no other was sought.", "The slab is bare and stoichiometric. A learned potential (PET-OMat) chose its cut.", "The remaining notes are on the crystal's structure and ground state.", "r²SCAN+U can choose the wrong magnetic order, or give one to a crystal that really has none.", "A U can give moments to a compound with one d electron that really has none, as it does the metal SrVO₃, and VO₂, whose ions really pair."], "caution": "Some of these results are doubtful; see the notes after them.", "structure": {"cell": {"a": 8.872, "c": 5.282}, "sites": [["K", "4c", 0.1691, 0.6691, 0], ["V", "2a", 0, 0, 0.461], ["V", "4c", 0.3659, 0.8659, 0.4685], ["O", "2a", 0, 0, 0.7639], ["O", "2b", 0.5, 0, 0.3465], ["O", "4c", 0.3693, 0.8693, 0.7777], ["O", "8d", 0.0866, 0.1921, 0.3533]], "relaxed_in": "r²SCAN+U (U = 1 eV on V)", "starting_structure": "a calculated one from the Materials Project", "slab": {"atoms": 182, "thickness_A": 18.1, "surface_cell": {"a": 8.87, "b": 18.16, "gamma": 90.0}}}, "values": {"mean_surface_energy_J_per_m2": null, "ionisation_energy_eV": null, "electron_affinity_eV": null}, "ground_state": {"method": "r²SCAN+U", "program": "dft", "energy_above_hull_meV_per_atom": 0, "magnetic_order": "ferromagnetic", "kind_of_order_is_decided_in_this_method": false}, "notes_on_the_results": {"notes": ["Those differ slightly, which adds to the error of any difference between the runs, and can by itself fail a check.", "As cut, the slab has an electric field inside, from a polar cut or from charge that passes between its sides, and it wasn't relaxed. Another termination of this face needn't have one. Such a field tilts a slab's levels, and makes its energy depend on its thickness. So its figures are unreliable, and none is given as a value.", "The remaining notes are on the crystal's structure and ground state.", "The magnetic order is undecided, since the lowest states are too close to rank with confidence."], "on_the_method": {"known_error": "None applies, since it gives no value."}}, "run_times": {"this_property": ["The learned potential PET-OMat, first guess at the structure, which DFT may not use (26 atoms): 7 s on 4 vCPUs (Intel Xeon).", "The learned potential PET-OMat, screening and relaxations of candidate slabs, 8 runs: from 13 s (at most 96 atoms) to 6.6 min (at most 96 atoms, 6 faces) on 16 vCPUs, summing to 28 min.", "r²SCAN+U single point (78 atoms, 9 k-points, spin-polarised, cell with vacuum): 20 min on 16 vCPUs (AMD EPYC).", "r²SCAN+U single point, 2 runs (spin-polarised, cell with vacuum): 19 min (130 atoms, 6 k-points) and 39 min (78 atoms, 49 k-points) on 32 vCPUs (Intel Xeon).", "r²SCAN+U single point, 4 runs (26 atoms, spin-polarised): from 32 s (36 k-points) to 46 s (48 k-points) on 4 vCPUs (AMD EPYC), summing to 2.5 min.", "r²SCAN+U single point, 14 runs (spin-polarised): from 26 s (26 atoms, 60 k-points) to 32 min (182 atoms, 6 k-points, cell with vacuum) on 16 vCPUs, summing to 73 min.", "r²SCAN+U single point, 3 runs (spin-polarised, cell with vacuum): from 19 min (156 atoms, 28 k-points) to 37 min (130 atoms, 42 k-points) on 32 vCPUs (AMD EPYC), summing to 81 min.", "r²SCAN+U relaxation in a fixed cell, 5 runs (spin-polarised): from 49 s (26 atoms, 36 k-points, 6 steps) to 11 min (78 atoms, 8 k-points, cell with vacuum, 27 steps) on 16 vCPUs (AMD EPYC), summing to 20 min.", "r²SCAN+U single point with band energies, 2 runs (78 atoms, 12 k-points, bands at 29 k-points, spin-polarised, cell with vacuum): 4.7 min each on 16 vCPUs (AMD EPYC).", "r²SCAN+U single point with band energies (26 atoms, 16 k-points, bands at 1 k-point, spin-polarised): 22 s on 4 vCPUs (AMD EPYC).", "HSE06 single point with band energies (26 atoms, 16 k-points, bands at 2 k-points, spin-polarised): 50 s on 16 vCPUs (AMD EPYC).", "HSE06 single point, 2 runs (52 atoms, 6 k-points, spin-polarised, cell with vacuum): 62 to 67 min each on 16 vCPUs (AMD EPYC).", "r²SCAN+U single point, out of memory (130 atoms, 42 k-points, spin-polarised, cell with vacuum): 63 s on 32 vCPUs (AMD EPYC).", "Together these used 150 vCPU-hours.", "These runs were for 7 cuts of its faces together."]}}